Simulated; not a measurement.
{"formula": "TeSO4", "space_group": "Ima2", "property": "electric field gradients and quadrupole couplings", "method": {"name": "r²SCAN", "program": "dft", "known_error": "In our tests on 74 crystals, 83 quadrupole couplings of various elements lay typically 10% from the measured ones, and within 25% four times in five, though small ones can be far off."}, "notes": ["The gradients are for atoms at rest. Vzz is the tensor's principal value of largest size. A coupling is the size of eQVzz/h, for the isotope's tabulated quadrupole moment Q (Stone, IAEA, INDC(NDS)-0833, 2021). A site's number counts its element's sites in the structure's order.", "Spin–orbit coupling is left out, which can move the gradients at and beside Te. In our tests it moved some heavy elements' by next to nothing, and Bi's in Bi₂Se₃ by over half.", "The remaining notes are on the crystal's structure and ground state.", "The gap in r²SCAN is typically 20 to 30% too narrow, by our tests.", "With spin–orbit coupling a gap in r²SCAN is usually too narrow, so it needn't be nearer the real one than the gap without."], "values": {"sites": {"Te": {"Vzz_1e21_V_per_m2": -49.2, "asymmetry": 0.32}, "S": {"Vzz_1e21_V_per_m2": -21.9, "asymmetry": 0.04, "isotope": "33S", "quadrupole_coupling_size_MHz": 36.8, "highest_NQR_line_MHz": 18.4}, "O1": {"Vzz_1e21_V_per_m2": 13.1, "asymmetry": 0.45, "Vzz_axis": "at 19° to its shortest bond (to Te)", "isotope": "17O", "quadrupole_coupling_size_MHz": 8.12, "highest_NQR_line_MHz": 2.35}, "O2": {"Vzz_1e21_V_per_m2": 12.6, "asymmetry": 0.3, "Vzz_axis": "towards a neighbouring S", "isotope": "17O", "quadrupole_coupling_size_MHz": 7.8, "highest_NQR_line_MHz": 2.3}, "O3": {"Vzz_1e21_V_per_m2": 14.9, "asymmetry": 0.32, "Vzz_axis": "towards a neighbouring S", "isotope": "17O", "quadrupole_coupling_size_MHz": 9.2, "highest_NQR_line_MHz": 2.71}}}, "structure": {"cell": {"a": 6.582, "b": 12.259, "c": 4.478}, "sites": [["Te", "4b", 0.25, 0.1373, 0], ["S", "4b", 0.25, 0.6253, 0.2722], ["O", "4b", 0.25, 0.2012, 0.6138], ["O", "4b", 0.25, 0.5056, 0.1798], ["O", "8c", 0.072, 0.636, 0.5011]], "relaxed_in": "r²SCAN", "starting_structure": "a guess, made by putting other elements into another crystal's structure, and relaxing or resizing it with learned potentials"}, "ground_state": {"method": "r²SCAN", "program": "dft", "energy_above_hull_meV_per_atom": 92, "magnetic_order": "none"}, "notes_on_the_results": {"notes": ["By Löwdin's projections, O1's p orbital along the axis of Vzz holds 1.44 electrons, and the two across it 1.80 each on average; O2's p orbital along the axis of Vzz holds 1.41 electrons, and the two across it 1.77 each on average; O3's p orbital along the axis of Vzz holds 1.39 electrons, and the two across it 1.80 each on average. These counts move charge from anions to cations, so they compare only between sites with like neighbours, and to about 0.03 electron. In our tests such counts followed large changes of a gradient, but not always those of about 10%."]}, "run_times": {"this_property": ["r²SCAN single point with electric field gradients (12 atoms, 240 k-points): 16 s on 4 vCPUs (AMD EPYC).", "r²SCAN single point (12 atoms, 240 k-points): 18 s on 4 vCPUs (AMD EPYC).", "Together these used 2.3 vCPU-minutes."]}}